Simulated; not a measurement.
{"formula": "Ba2LuAuO6", "space_group": "Fm-3m", "property": "orbital make-up of the electronic states", "method": {"name": "r²SCAN, with Löwdin's projections of the states", "program": "our DFT code", "known_error": "In our tests on 61 crystals, our DFT code and VASP agreed within 0.05 eV on a centre and 1 point on a share nine times in ten, but another choice of orbitals often changes a share by 10 to 60% of itself, and typically moves a centre by 0.1 eV, or by 0.3 for an early metal's d and 0.7 for a metal's p."}, "notes": ["Our DFT code projects the states on free atoms' orbitals, made orthogonal by Löwdin's method, and our own script averages over energy, so counts and shares are approximate.", "A shell's centre is the mean energy of the middle 80% of its filled states, over all its element's atoms, and its marks are the means around their 10% and 90% points. Its count includes its share of the bonds, so a formally empty shell has one too.", "What a shell has below the lowest energy that is counted, as in the 2s bands of N, O and F, is left out, so its count can be short.", "Energies are from the valence-band top, and states are counted down to −12 eV, or −17 for Ba 5p. A shell may have gaps between its marks, so its centre is a mean and needn't be a level. Weight in a distant band can pull a mark far out, and the centre too.", "The shares of the highest filled and the lowest empty state are means over any states that are degenerate with them. Those within 0.3 eV can differ, since a flatter band nearby can outweigh that state.", "The rest of the states lies in shells that aren't named, such as most elements' outer s, or in no orbital, as between the atoms. Most metals' empty p shells aren't projected on, so their neighbours' counts and shares take in part of that weight.", "The empty d shell of Ba is projected on for the shares, and not for the counts.", "The d shells of Ba and Lu are wide enough to take in part of the neighbours' states, so their weight in the filled states can be too high.", "r²SCAN puts Lu's filled 4f levels too high, so their centre is too shallow, and their share of the highest filled states can be too high.", "These states are calculated without spin–orbit coupling, which would split Au 5d, Ba 5p and Lu 4f.", "The remaining notes are on the crystal's structure and ground state.", "In our tests on compounds of Rh, Ir, Pd, Pt or Au with oxygen or a halogen, the gap in r²SCAN was typically 30 to 50% narrower than HSE06's, which may itself be too wide."], "structure": {"cell": {"a": 8.321}, "sites": [["Ba", "8c", 0.25, 0.25, 0.25], ["Lu", "4a", 0, 0, 0], ["Au", "4b", 0.5, 0.5, 0.5], ["O", "24e", 0.2595, 0, 0]], "relaxed_in": "r²SCAN", "starting_structure": "a calculated one from the Alexandria database"}, "values": {"filled_shells": {"Ba 5p": {"electrons_per_atom": 5.9, "centre_eV": -10.35, "lower_mark_eV": -10.6, "upper_mark_eV": -9.4}, "Lu 5d": {"electrons_per_atom": 1.4, "centre_eV": -2.61, "lower_mark_eV": -7.8, "upper_mark_eV": -1.1}, "Lu 4f": {"electrons_per_atom": 14.0, "centre_eV": -1.85, "lower_mark_eV": -2.2, "upper_mark_eV": -1.1}, "Au 5d": {"electrons_per_atom": 8.1, "centre_eV": -5.33, "lower_mark_eV": -6.4, "upper_mark_eV": -1.0}, "O 2p": {"electrons_per_atom": 5.1, "centre_eV": -1.71, "lower_mark_eV": -5.2, "upper_mark_eV": -0.2}}, "shares_within_0.3_eV_of_the_valence_band_top_percent": {"O 2p": 80, "Au 5d": 12, "Lu 4f": 3, "Ba 5d": 3, "the rest": 2}, "shares_within_0.3_eV_of_the_conduction_band_bottom_percent": {"O 2p": 44, "Au 5d": 36, "Lu 5d": 5, "Ba 5d": 1, "the rest": 13}, "shares_of_the_highest_filled_state_percent": {"O 2p": 76, "Au 5d": 17, "Ba 5d": 2, "Lu 4f": 2, "the rest": 2}, "shares_of_the_lowest_empty_state_percent": {"O 2p": 41, "Au 5d": 38, "Ba 5d": 2, "Lu 5d": 1, "the rest": 18}}, "ground_state": {"method": "r²SCAN", "program": "our DFT code", "energy_above_hull_meV_per_atom": 0, "magnetic_order": "none"}, "notes_on_the_results": {"notes": ["The highest energy at which Ba 5p holds most of the states is −10.07 eV, and the next band begins 3.40 eV above that."]}, "run_times": {"this_property": ["Our DFT code, r²SCAN single point with density of states, 2 runs (10 atoms, 5×5×5 k-mesh, 12×12×12 k-mesh for the density of states): 7 s each on 16 vCPUs (Intel Xeon).", "Of these, the runs added for the analysis of the shells (methods run: r²SCAN) used 1.9 vCPU-minutes.", "Of these, the runs added for the analysis of the band edges (methods run: r²SCAN) used 1.9 vCPU-minutes.", "A calculation may also rest on runs that weren't added for it."]}}